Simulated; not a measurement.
{"formula": "CdAlAsSe", "space_group": "R3m", "property": "spin–orbit splittings at the band edges", "method": {"name": "r²SCAN with spin–orbit coupling", "program": "dft", "known_error": "In our tests on 11 semiconductors with no atom heavier than tellurium, r²SCAN's split-off energies were typically 5% under the measured ones (in Carrier and Wei, arXiv:cond-mat/0403409), while its gaps are usually too narrow, and its spin splittings have had only one test against measurement (Sakano et al., arXiv:1205.3005)."}, "notes": ["The bands, and so the gap, were made self-consistent with spin–orbit coupling, with no atom moved.", "The remaining notes are on the crystal's structure and ground state.", "The gap in r²SCAN+rVV10 is typically 20 to 30% too narrow, by our tests."], "structure": {"cell": {"a": 4.104, "c": 20.662}, "sites": [["Cd", "3a", 0, 0, 0], ["Al", "3a", 0, 0, 0.4935], ["As", "3a", 0, 0, 0.1254], ["Se", "3a", 0, 0, 0.6106]], "relaxed_in": "r²SCAN+rVV10", "starting_structure": "a calculated one, made by putting other elements into a structure from the Materials Project or the Crystallography Open Database and relaxing it with the learned potential PET-OMat"}, "values": {"r²SCAN_gap_without_the_coupling_eV": 1.67, "r²SCAN_gap_with_the_coupling_eV": 1.56, "valence_top_at": "Γ", "conduction_bottom_at": "Γ", "valence_split_off_energy_eV": 0.32, "valence_spin_splitting_meV": 0, "valence_spin_splitting_coefficient_α_eV_Å": "under 0.05", "conduction_spin_splitting_meV": 0, "conduction_spin_splitting_coefficient_α_eV_Å": 0.06}, "ground_state": {"method": "r²SCAN+rVV10", "program": "dft", "energy_above_hull_meV_per_atom": 11, "magnetic_order": "none"}, "notes_on_the_results": {"notes": ["Without the coupling, the valence edge at Γ has three levels within 284 meV. With it, the second pair of levels there lies 136 meV lower than the first, and the third 477 meV lower. That fits one threefold level which the crystal field has split, with a split-off energy of 315 meV, though the levels' orbitals weren't examined.", "Without the coupling, the conduction edge isn't a threefold level that lies clear of the other bands, so it gets no split-off energy.", "Spins at the valence edge: the band's two branches lie within 1 meV of each other. Near Γ they have no splitting that is linear in k, or one with a coefficient under 0.05 eV Å.", "Spins at the conduction edge: the band's two branches lie within 1 meV of each other. Near Γ they part by 2αk, with a linear coefficient α of 0.06 eV Å across [0 0 1] and next to nothing along it. The spins circle round the point at right angles to k, in Rashba's pattern. Their component along any one axis makes up at most 50% of their squared length, with each direction of k weighted by its splitting squared."]}, "run_times": {"this_property": ["r²SCAN single point, 2 runs (4 atoms): 2 s (108 k-points) and 4 s (400 k-points) on 4 vCPUs (AMD EPYC).", "r²SCAN single point with band energies, 2 runs (4 atoms, 108 k-points): 2 s (bands at 3 k-points) and 14 s (bands at 68 k-points) on 4 vCPUs.", "r²SCAN+SOC single point with band energies (4 atoms, 108 k-points, with a search for the band edges): 27 s on 16 vCPUs (AMD EPYC).", "Together these used 8.7 vCPU-minutes."]}}